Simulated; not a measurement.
{"formula": "SmTb2YN4", "space_group": "P2/m", "property": "effective masses", "method": {"name": "r²SCAN without spin–orbit coupling or phonons, as the bare bands' conductivity masses, averaged over each edge's carriers at 300 K", "program": "Our DFT code and BoltzTraP2 26.3.1"}, "notes": ["A carrier's mass is the harmonic mean over directions.", "The distance to the next band is the least at one k-point, among the states within 0.1 eV of the edge.", "Real 4f levels, which are left out, can lie within the gap, and then take the place of a band edge.", "Coordinates of k are in the reciprocal axes of the conventional cell.", "The remaining notes are on the crystal's structure and ground state.", "Sm and Tb are calculated as trivalent, with their 4f electrons held in the core, so those moments and levels are left out. Their PAW files are pslibrary's, regenerated with an added f projector that was set by agreement with VASP.", "Sm's empty 4f level may really lie below the conduction band, and narrow the gap."], "caution": "Some of these results are doubtful; see the notes after them.", "structure": {"cell": {"a": 6.065, "b": 3.501, "c": 6.065, "beta": 109.47}, "sites": [["Sm", "1a", 0, 0, 0], ["Tb", "1e", 0.5, 0.5, 0], ["Tb", "1g", 0.5, 0, 0.5], ["Y", "1f", 0, 0.5, 0.5], ["N", "2m", 0.2511, 0, 0.7475], ["N", "2n", 0.2534, 0.5, 0.2541]], "relaxed_in": "r²SCAN", "starting_structure": "a calculated one from the Alexandria database"}, "values": {"electron_mass_mₑ": 0.18, "electron_masses_by_direction_mₑ": {"along b": 0.17, "across that direction": 0.18}, "electron_density_of_states_mass_mₑ": 0.51, "effective_density_of_conduction_states_at_300_K_per_cm3": 9.1e+18, "conduction_bottom_at": "zone-boundary point k = (0.5, 0.5, −0.5)", "distance_to_the_next_conduction_band_eV": 0.0, "hole_mass_mₑ": 0.49, "hole_masses_by_direction_mₑ": {"along b": 0.46, "along [101]": 0.47, "along [10−1]": 0.54}, "hole_density_of_states_mass_mₑ": 1.0, "effective_density_of_valence_states_at_300_K_per_cm3": 2.6e+19, "valence_top_at": "Γ", "distance_to_the_next_valence_band_eV": 0.0}, "ground_state": {"method": "r²SCAN", "program": "our DFT code", "energy_above_hull_meV_per_atom": 7, "magnetic_order_without_4f_moments": "none"}, "notes_on_the_results": {"notes": ["The conduction band comes within 0.02 eV of its bottom at Γ too.", "Two bands meet at the valence top, to within 5 meV.", "The gap of these bands, 0.32 eV, is well under HSE06's, 0.81, so a light band's mass is probably too light.", "The remaining notes are on the crystal's structure and ground state.", "In r²SCAN, a gap as narrow as this crystal's is often half the real one, or less."], "on_the_method": {"known_error": "These bands' gap is far from HSE06's, which our tests don't cover, and a light band's mass can then be off by a factor of two or more."}}, "run_times": {"this_property": ["Our DFT code, r²SCAN single point with band energies (8 atoms, 225 k-points, bands at 126 k-points): 15 s on 4 vCPUs (Intel Xeon).", "Our DFT code, r²SCAN single point with band energies, 4 runs (8 atoms, 225 k-points): from 5 s (bands at 320 k-points) to 10 s (bands at 259 k-points) on 16 vCPUs, summing to 32 s.", "BoltzTraP2, band interpolation and Boltzmann transport (8 atoms, 7 bands, 637 irreducible k-points): 11 s on 4 vCPUs (AMD EPYC).", "Together these used 10 vCPU-minutes."]}}